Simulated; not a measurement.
{"formula": "Y3Co2Zn4", "space_group": "C2/m", "property": "magnetic ground state among collinear orders", "method": {"name": "r²SCAN", "program": "dft", "known_error": "On metals of V to Ni other than oxides and halides in our tests, it told rightly whether a magnet has a net moment or is an antiferromagnet in 82 of 96, made strong magnets' net moments 14% too large on average, and gave moments to 13 of 22 that have no magnetic order. Its competing phases and elements may have used any of our builds. Put on one zero, their energies agreed within 0.13 meV per atom in nine of ten, but about one magnetic run in fifty ended in another state."}, "notes": ["The moments are spins alone, and a site's is that within a sphere whose radius is about 0.4 of its atom's shortest bond.", "A label such as Y2 counts that element's sites, in the structure's order.", "r²SCAN puts the magnetic metals Cr, Fe and Co too low in energy beside many of their compounds, so one that has been made can seem unstable, most of all where that element is among its competing phases.", "Plain r²SCAN's moments in the antiferromagnetic metals that we tested were about right where the measured ones are large, but 1 to 2 μB too high where those are about 2 μB or less. Plain r²SCAN also gives moments, small or large, to many metals that have no magnetic order."], "caution": "Some of these results are doubtful; see the notes after them.", "structure": {"cell": {"a": 10.603, "b": 4.167, "c": 8.398, "beta": 110.76}, "sites": [["Y", "2a", 0, 0, 0], ["Y", "4i", 0.3235, 0, 0.3421], ["Co", "4i", 0.3931, 0, 0.7283], ["Zn", "4i", 0.0495, 0, 0.3832], ["Zn", "4i", 0.2838, 0, 0.9454]], "relaxed_in": "r²SCAN", "starting_structure": "a calculated one from the Alexandria database"}, "values": {"magnetic_order": "antiferromagnetic", "kind_of_order_is_decided_in_this_method": true, "net_moment_μB_per_formula_unit": 0.0, "site_moments_μB": {"Y2": [0.05, -0.05], "Co": [1.61, -1.61]}, "list_of_orders": [{"order": "the ground state's order (spins opposed in none of the Co–Co pairs at 4.21 Å, all at 4.32 Å, all at 4.38 Å and all at 5.19 Å)", "energy_meV_per_magnetic_atom": -52}, {"order": "spins opposed in none of the Co–Co pairs at 4.21 Å, none at 4.32 Å, all at 4.38 Å and all at 5.19 Å", "energy_meV_per_magnetic_atom": -26}, {"order": "spins opposed in none of the Co–Co pairs at 4.21 Å, none at 4.32 Å, none at 4.38 Å and all at 5.19 Å", "energy_meV_per_magnetic_atom": -15.9}, {"order": "parallel spins", "energy_meV_per_magnetic_atom": 0}, {"order": "spins opposed in all of the Co–Co pairs at 4.21 Å, none at 4.32 Å, half at 4.38 Å and all at 5.19 Å", "energy_meV_per_magnetic_atom": 16.1}]}, "ground_state": {"method": "r²SCAN", "program": "dft", "energy_above_hull_meV_per_atom": 116}, "notes_on_the_results": {"notes": ["By their coarse meshes of k-points, the list's energies can be several meV off.", "Spins are parallel out to 4.17 Å, and opposed in all of the Co–Co pairs at 4.32 Å and in all at 4.47 Å. The spins form alternating (001) layers, 3.6 to 4.3 Å apart.", "This is the lowest state found from 13 collinear starts. The list's distances and energies, per Co, are from rougher runs with fewer k-points, on the structure relaxed from parallel spins. With the two compared states relaxed and with the full k-points, this state lies 67 meV per Co below parallel spins. The list leaves out further states, from +1.2 up."]}}